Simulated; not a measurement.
{"formula": "InGa6", "space_group": "P4/nbm", "property": "Bader charges", "method": {"name": "r²SCAN, with Bader's analysis of the density", "program": "our DFT code", "known_error": "In our tests on over 100 crystals, our DFT code's and VASP's mean charges of an element differed by 0.01 e in the median, and by about 0.3 e at most, in perchlorates, where our DFT code's match a calculation with all the electrons."}, "notes": ["Sites are numbered by element in the order of the structure's list, and are given only where an element's atoms differ by 0.05 e or more.", "A Bader charge is not an oxidation state: in a salt it's usually smaller, and in an alloy it also counts how the atoms share the space.", "Our own script averages the atoms' charges, and gives any maximum of the density on a bond between two like atoms of a non-metal or metalloid to those atoms.", "Electrons between the atoms, as in an electride, count as an atom's unless the density has a maximum there."], "structure": {"origin_choice": 2, "cell": {"a": 5.921, "c": 7.814}, "sites": [["In", "2c", 0.75, 0.25, 0], ["Ga", "4g", 0.25, 0.25, 0.1624], ["Ga", "8m", 0.0794, 0.9206, 0.3567]], "relaxed_in": "r²SCAN", "starting_structure": "a calculated one from the Alexandria database"}, "values": {"mean_charges_e": {"In": 0.36, "Ga": -0.06}, "charges_of_unlike_sites_e": {"Ga1": -0.16, "Ga2": -0.01}, "mean_basin_volumes_Å3": {"In": 23.5, "Ga": 18.9}}, "ground_state": {"method": "r²SCAN", "program": "our DFT code", "energy_above_hull_meV_per_atom": 75, "magnetic_order": "none"}, "run_times": {"this_property": ["Our DFT code, r²SCAN single point with Bader charges (14 atoms, 360 k-points): 32 s on 4 vCPUs (AMD EPYC)."]}}